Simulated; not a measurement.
{"formula": "LiBaPuSe3", "space_group": "Cmcm", "property": "refractive index and optical absorption", "method": {"name": "r²SCAN+rVV10 by independent particles, moved to HSE06's gap, without excitons, local fields, phonons or spin–orbit coupling", "program": "dft", "known_error": "We have no test on magnets, and in our tests on 54 other crystals with direct gaps over 1.2 eV, it missed the refractive index measured below the gap by 3% on average."}, "notes": ["Spin–orbit coupling, which is left out, splits a partly filled f shell, and may change the gap and this spectrum markedly.", "The onsets share the error of HSE06's gap. We have no test on such magnets, and in our tests on four magnetic dioxides of actinides HSE06 missed the measured gap by 0.3 eV on average.", "The remaining notes are on the crystal's structure and ground state.", "A partly filled 5f shell has several states in r²SCAN, and a calculation can end in one that is up to 0.1 eV per atom above the lowest, with another gap and another ranking of the magnetic orders.", "r²SCAN puts the filled 5f levels of plutonium too high and the empty ones too low, so the real gap may be much wider than r²SCAN's.", "With spin–orbit coupling a gap in r²SCAN+rVV10 is usually too narrow, so it needn't be nearer the real one than the gap without.", "r²SCAN+rVV10 can choose the wrong magnetic order, or give one to a crystal that really has none."], "caution": "Some of these results are doubtful; see the notes after them.", "values": {"refractive_index_at_long_wavelengths": 2.34, "electronic_permittivity": 5.5, "refractive_index_at_589_nm": 2.5, "refractive_index_at_589_nm_by_polarisation": {"along a": 2.54, "along b": 2.39, "along c": 2.57}, "birefringence_at_long_wavelengths": 0.116, "birefringence_at_589_nm": 0.178, "abbe_number": null, "onset_of_direct_absorption_at_1_per_μm_eV": 2.31, "onset_above_band_gap_eV": 0.33, "onset_of_direct_absorption_at_10_per_μm_eV": 3.71, "direct_absorption_at_589_nm_per_μm": 0, "efficiency_of_an_ideal_solar_cell_0.5_μm_thick_by_direct_absorption_percent": 12.0}, "structure": {"cell": {"a": 4.323, "b": 13.867, "c": 10.874}, "sites": [["Li", "4c", 0, 0.4717, 0.25], ["Ba", "4c", 0, 0.7468, 0.25], ["Pu", "4a", 0, 0, 0], ["Se", "4c", 0, 0.0701, 0.25], ["Se", "8f", 0, 0.365, 0.0629]], "relaxed_in": "r²SCAN+rVV10", "starting_structure": "a calculated one from the Open Quantum Materials Database"}, "ground_state": {"method": "r²SCAN+rVV10", "program": "dft", "energy_above_hull_meV_per_atom": 0, "magnetic_order": "antiferromagnetic"}, "notes_on_the_results": {"notes": ["Every transition is moved up by 1.35 eV, which makes the least direct gap 2.28 eV, as in HSE06. The band gap in HSE06 is 1.98 eV, and without phonons nothing is absorbed between the two.", "The transition across r²SCAN+rVV10's least direct gap is forbidden or nearly so: its Kane energy 2|p|²/m is under 0.01 eV. No transition at that point up to 3.0 eV higher has a mean Kane energy of 1 eV.", "Some polarisation reaches 1 per μm at 2.29 eV, and at 2.91 eV all of them do, a spread of 0.62 eV. By axis, it is first reached at 2.42 eV along a, 2.42 eV along b and 2.29 eV along c. In between, the strongest absorption falls back to 1.2 per μm, at 2.37 eV.", "Up to 9 eV, the mean ε₂, smoothed by 0.1 eV, has 5 peaks, of which the lowest in energy and the most prominent are 0.76 at 2.6 eV, 3.5 at 4.1 eV, 8.2 at 6.2 eV and 8.4 at 7.6 eV.", "The mean index rises by 0.2159 from 656 to 486 nm, for an Abbe number of 7.0, which doesn't count, since the crystal absorbs at or near those wavelengths.", "Sunlight (AM1.5G) offers 15.0 mA/cm² above the band gap of 1.98 eV, of which a film 500 nm thick on a mirror, with no reflection at its front, absorbs 7.8 by direct transitions. With only the radiative loss of a perfect absorber with that gap, a film's efficiency would be 12.0%. That is as uncertain as the absorption near the edge.", "The shift exceeds the gap that it corrects, so the strength of the absorption near the edge is uncertain. Where that absorption is strong, the index is uncertain too, even at long wavelengths. In a magnet one shift for all transitions is crude, and those within an ion's own shell, which colour many such crystals, are missing. Its magnetic order, with its orbitals, has less symmetry than the given structure, and so adds to any difference between polarisations. Domains, or warmth, would average that part out. With Pu, spin–orbit coupling could lower the edge by anything from almost nothing to about 1.2 eV, and no value from this spectrum is corrected for that. If p, d or f levels of Pu form a band edge, spin–orbit coupling mixes them, which can brighten a weak or forbidden transition, though not one that parity forbids, and can shrink the spread between polarisations. r²SCAN+rVV10 misplaces the f levels of Pu, so the transitions from or to them are unreliable.", "The order of its spins splits polarisations that the given structure makes alike, so the spread of the onsets is unsure, and the birefringence may owe something to that order.", "The remaining notes are on the crystal's structure and ground state.", "The ground state's moments on plutonium are the spins alone, without the orbital moments that spin–orbit coupling brings. The real moments on plutonium, and their order, may be quite different, or they may vanish.", "In its magnetic order, a distortion shifts atoms by up to 0.01 Å, which is averaged out in the structure that is given.", "The ground state's band edges weren't searched for again with spin–orbit coupling, so its gap with that may be too wide."]}, "run_times": {"this_property": ["HSE06 single point with band energies, 2 runs (24 atoms, 12 k-points, bands at 9 k-points, spin-polarised): 28 to 50 min each on 32 vCPUs (Intel Xeon).", "PBEsol+U single point, 2 runs (24 atoms, 4 k-points, spin-polarised): 30 s to 12 min each on 4 vCPUs (Intel Xeon).", "PBEsol+U search for the lowest filling of the orbitals (24 atoms, 4 k-points, spin-polarised, light settings): 17 min on 4 vCPUs (Intel Xeon).", "r²SCAN+rVV10 single point with independent-particle optics, 2 runs (24 atoms, 72 k-points, spin-polarised): 4.3 min (1 k-point for the optics, 105 empty bands) and 2.4 h (185 empty bands, k·p interpolation between the k-points) on 16 vCPUs (Intel Xeon).", "Together these used 84 vCPU-hours."]}}